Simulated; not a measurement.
{"material": "VRh on Ge(111)", "family": "metallic compounds on silicon and germanium", "design": {"semiconductor": "Ge", "face": "(111)", "contact": "VRh"}, "name": "VRh on Ge(111)", "semiconductor": "Ge", "semiconductor_face": "(111)", "contact": "VRh", "contact_structure": "relaxed from COD 1523175", "contact_space_group": "P4/mmm", "spin": "none, so any magnetic order is left out", "terminating_element": null, "segregated_element": null, "method": "Periodic cells of alternating semiconductor and contact, each with two interfaces and its own orientation of the contact, which takes the strain. The learned potential PET-MAD chose each cell's endings and arrangement. Our DFT code then relaxed all but the semiconductor's middle in r²SCAN (PAW, 480 eV). A barrier joins r²SCAN's Fermi level to the bulk's HSE06 band edges through the electrostatic potential in that middle, with spin–orbit coupling in the valence edge. It and the interface energy are means of the cell's two interfaces. The interface energy is against the bulk semiconductor and a bulk supercell of the strained contact that is free to distort, at the chemical potentials given, which are in the middle of any range that is left free, and against the pure element for any added atoms. That supercell has the area in which the cell was searched, and is at least 8 Å thick. The interface energy with no reservoir has each cell at the potentials that favour it least, of those that the two crystals allow. A relaxation has settled once its forces are under 0.12 eV/Å and the next step promises under 0.03 eV, or once they are under 0.35 eV/Å and two steps have gained under 0.03 eV.", "check_against_measurements": {"summary": "This method failed its comparison with measurements on such contacts. Against published barriers of 12 compound contacts on Si and Ge, half of them sputtered nitrides and most with one reading, it was 0.30 eV off (root mean square). The difference between two contacts was 0.36 eV off, which is worse than the 0.26 eV of predicting none, and had the right sign in only 7 of 18 pairs that differ by 0.2 eV or more. Three of the nitrides, including the worst miss, had an amorphous layer at the interface, which the calculation lacks, but it fails without them too. SiGe and interface energies are unchecked. So these values are this method's, and aren't known to be a real contact's.", "properties": {}}, "known_limit": "In the comparison with measurements, six of the seven contacts on Ge whose electron barriers were calculated under 0.35 eV measure 0.49 to 0.60 eV. So a low calculated electron barrier on Ge, or a high one for holes, is probably not a real contact's.", "notes": ["every interface is clean and at 0 K; the search lets the outer 3 to 4 Å of each crystal mix, which for a reactive metal can take up most or all of the contact, as that may be only 11 Å thick", "the search is short and can miss the lowest arrangement, and the barriers have no image lowering or band bending", "the k-mesh is shifted to leave out the zone's centre, so states at a band's very edge aren't sampled; a negative barrier means that the Fermi level lies in the band, and its size is rough", "VASP supplied the band edges' small steps from the k-mesh to the true extrema, and the spin–orbit shift"], "caution": "Some of these results are doubtful; see the notes after them.", "electron_barrier_eV": 0.56, "hole_barrier_eV": 0.09, "hse06_band_gap_eV": 0.65, "interface_energy_J_per_m2": 0.12, "interface_energy_with_no_reservoir_J_per_m2": 0.49, "values_are": "means over the cells", "cells_without_a_result": 0, "barrier_standard_error_eV": 0.07, "barrier_standard_error_is": "from the 0.14 eV by which such a contact's cells usually scatter", "chemical_potentials_against_the_elements_eV": {"Ge": 0.0, "V": -0.4, "Rh": -0.4}, "cells": [{"contact_face": "(110)", "contact_strains_percent": [4.4, -4.2], "area_angstrom2": 55.8, "formula": "Ge58Rh29V22", "electron_barrier_eV": 0.61, "hole_barrier_eV": 0.04, "interface_energy_J_per_m2": -0.05, "rough_electron_barriers_at_the_semiconductors_upper_and_lower_faces_from_the_field_in_its_middle_eV": [0.69, 0.54], "depth_of_the_deepest_atom_whose_bonding_differs_from_the_bulks_angstrom": 4.1, "k_mesh": [4, 4, 1], "largest_force_eV_per_angstrom": 0.047, "relaxation_settled": true, "thickest_mixed_layer_angstrom": 2.2, "contact_atoms": 51, "contact_atoms_over_3.6_angstrom_from_the_semiconductors": 22, "structure_from_the_learned_potential": {"lattice_angstrom": [[8.027, 0.0, 0.0], [-4.013, 6.951, 0.0], [-2.284, 1.938, 35.572]], "species": ["V", "V", "Rh", "Rh", "Rh", "Rh", "V", "V", "Rh", "Rh", "Ge", "Ge", "V", "V", "Rh", "Rh", "Ge", "Ge", "Ge", "Ge", "Ge", "Ge", "Ge", "Ge", "Ge", "Ge", "Ge", "Ge", "Ge", "Ge", "Ge", "Ge", "Ge", "Ge", "Ge", "Ge", "Ge", "Ge", "Ge", "Ge", "Ge", "Ge", "Ge", "Ge", "Ge", "Ge", "Ge", "Ge", "Ge", "Ge", "Ge", "Ge", "Ge", "Ge", "Ge", "Ge", "Ge", "Ge", "Ge", "Ge", "Ge", "Ge", "Ge", "Ge", "Ge", "Ge", "Ge", "Ge", "Rh", "Ge", "Rh", "Ge", "Rh", "Rh", "Ge", "Rh", "Ge", "Rh", "V", "V", "Rh", "Rh", "Rh", "V", "V", "V", "V", "V", "V", "Rh", "Rh", "Rh", "Rh", "V", "V", "V", "V", "Rh", "Rh", "Rh", "Rh", "V", "V", "V", "V", "Rh", "Rh", "Rh", "Rh"], "cartesian_positions_angstrom": [[0.21, 4.76, -14.984], [2.217, 1.284, -14.984], [-0.207, 2.2, -14.714], [-2.214, 5.676, -14.713], [2.55, 3.793, -14.562], [4.555, 0.316, -14.562], [5.174, 2.992, -14.367], [3.168, 6.467, -14.367], [-1.107, 3.996, -12.844], [0.899, 0.521, -12.844], [1.048, 2.923, -12.626], [-0.96, 6.398, -12.625], [6.286, 1.314, -12.802], [4.28, 4.79, -12.802], [1.503, 5.505, -12.602], [3.51, 2.029, -12.602], [5.462, 3.155, -11.111], [3.455, 6.631, -11.11], [4.732, 0.417, -10.969], [2.725, 3.893, -10.969], [4.059, 0.022, -8.628], [2.053, 3.496, -8.628], [3.943, 6.904, -8.659], [5.95, 3.428, -8.66], [-0.023, 4.616, -7.877], [1.983, 1.14, -7.876], [4.025, 4.634, -7.732], [6.031, 1.158, -7.732], [2.007, 1.158, -5.325], [0.0, 4.634, -5.325], [6.02, 1.158, -5.325], [4.013, 4.634, -5.325], [4.013, 2.317, -4.506], [2.007, 5.793, -4.506], [0.0, 2.317, -4.506], [-2.007, 5.793, -4.506], [4.013, 2.317, -2.048], [2.007, 5.793, -2.048], [0.0, 2.317, -2.048], [-2.007, 5.793, -2.048], [-2.007, 3.476, -1.229], [-4.013, 6.951, -1.229], [2.007, 3.476, -1.229], [0.0, 6.951, -1.229], [6.02, 3.476, 1.229], [4.013, 6.951, 1.229], [2.007, 3.476, 1.229], [0.0, 6.951, 1.229], [0.0, 4.634, 2.048], [2.007, 1.158, 2.048], [4.013, 4.634, 2.048], [6.02, 1.158, 2.048], [0.0, 4.634, 4.506], [2.007, 1.158, 4.506], [4.013, 4.634, 4.506], [6.02, 1.158, 4.506], [2.007, 5.793, 5.325], [4.013, 2.317, 5.325], [-2.007, 5.793, 5.325], [0.0, 2.317, 5.325], [0.409, 1.544, 7.682], [-1.907, 6.023, 7.758], [1.59, 5.692, 7.772], [3.966, 2.719, 7.8], [3.75, 6.081, 8.875], [3.971, 0.404, 8.775], [1.707, 3.405, 8.775], [6.363, 2.141, 8.838], [5.388, 4.264, 9.281], [-0.973, 5.002, 10.939], [1.531, 4.105, 11.203], [0.966, 1.456, 11.053], [3.587, 0.652, 11.223], [4.16, 5.81, 11.268], [3.946, 3.251, 11.392], [6.243, 2.23, 11.265], [1.884, 6.688, 11.557], [5.638, 4.229, 13.149], [-0.088, 3.198, 12.905], [-2.092, 6.681, 12.93], [0.215, 5.67, 13.202], [2.264, 2.22, 13.203], [7.636, 0.743, 13.217], [2.921, 4.91, 13.402], [4.893, 1.498, 13.417], [3.934, 3.216, 14.897], [1.911, 6.677, 14.868], [-1.102, 4.939, 15.424], [0.914, 1.472, 15.423], [3.231, 0.484, 15.104], [1.226, 3.956, 15.099], [6.613, 2.459, 15.09], [4.61, 5.925, 15.092], [2.915, 4.944, 16.724], [4.925, 1.472, 16.725], [-2.104, 6.68, 17.292], [-0.097, 3.206, 17.29], [2.603, 2.444, 17.065], [0.596, 5.921, 17.056], [5.237, 3.97, 17.061], [7.238, 0.491, 17.046], [1.896, 6.671, 19.269], [3.901, 3.195, 19.275], [0.916, 1.471, 18.779], [-1.086, 4.948, 18.782], [1.609, 4.19, 18.991], [3.617, 0.712, 18.991], [4.219, 5.698, 18.962], [6.228, 2.219, 18.962]]}, "structure_relaxed_in_r2scan": {"lattice_angstrom": [[8.027, 0.0, 0.0], [-4.013, 6.951, 0.0], [-2.326, 1.948, 35.519]], "species": ["V", "V", "Rh", "Rh", "Rh", "Rh", "V", "V", "Rh", "Rh", "Ge", "Ge", "V", "V", "Rh", "Rh", "Ge", "Ge", "Ge", "Ge", "Ge", "Ge", "Ge", "Ge", "Ge", "Ge", "Ge", "Ge", "Ge", "Ge", "Ge", "Ge", "Ge", "Ge", "Ge", "Ge", "Ge", "Ge", "Ge", "Ge", "Ge", "Ge", "Ge", "Ge", "Ge", "Ge", "Ge", "Ge", "Ge", "Ge", "Ge", "Ge", "Ge", "Ge", "Ge", "Ge", "Ge", "Ge", "Ge", "Ge", "Ge", "Ge", "Ge", "Ge", "Ge", "Ge", "Ge", "Ge", "Rh", "Ge", "Rh", "Ge", "Rh", "Rh", "Ge", "Rh", "Ge", "Rh", "V", "V", "Rh", "Rh", "Rh", "V", "V", "V", "V", "V", "V", "Rh", "Rh", "Rh", "Rh", "V", "V", "V", "V", "Rh", "Rh", "Rh", "Rh", "V", "V", "V", "V", "Rh", "Rh", "Rh", "Rh"], "cartesian_positions_angstrom": [[0.228, 4.758, -14.932], [2.237, 1.282, -14.932], [-0.174, 2.212, -14.708], [-2.183, 5.688, -14.709], [2.568, 3.788, -14.594], [4.575, 0.313, -14.594], [5.183, 2.978, -14.352], [3.178, 6.452, -14.352], [-1.126, 3.977, -12.857], [0.881, 0.501, -12.856], [1.062, 2.922, -12.598], [-0.944, 6.398, -12.599], [6.286, 1.3, -12.838], [4.279, 4.776, -12.836], [1.522, 5.511, -12.6], [3.528, 2.035, -12.6], [5.487, 3.14, -11.101], [3.48, 6.616, -11.1], [4.768, 0.427, -10.955], [2.761, 3.902, -10.955], [4.069, 0.021, -8.62], [2.061, 3.497, -8.62], [3.933, 6.91, -8.639], [5.94, 3.435, -8.641], [-0.019, 4.617, -7.883], [1.989, 1.141, -7.884], [4.019, 4.642, -7.719], [6.025, 1.167, -7.719], [2.007, 1.158, -5.325], [0.0, 4.634, -5.325], [6.02, 1.158, -5.325], [4.013, 4.634, -5.325], [4.013, 2.317, -4.506], [2.007, 5.793, -4.506], [0.0, 2.317, -4.506], [-2.007, 5.793, -4.506], [4.013, 2.317, -2.048], [2.007, 5.793, -2.048], [0.0, 2.317, -2.048], [-2.007, 5.793, -2.048], [-2.007, 3.476, -1.229], [-4.013, 6.951, -1.229], [2.007, 3.476, -1.229], [0.0, 6.951, -1.229], [6.02, 3.476, 1.229], [4.013, 6.951, 1.229], [2.007, 3.476, 1.229], [0.0, 6.951, 1.229], [0.0, 4.634, 2.048], [2.007, 1.158, 2.048], [4.013, 4.634, 2.048], [6.02, 1.158, 2.048], [0.0, 4.634, 4.506], [2.007, 1.158, 4.506], [4.013, 4.634, 4.506], [6.02, 1.158, 4.506], [2.007, 5.793, 5.325], [4.013, 2.317, 5.325], [-2.007, 5.793, 5.325], [0.0, 2.317, 5.325], [0.374, 1.582, 7.685], [-1.798, 5.867, 7.761], [1.652, 5.69, 7.773], [3.954, 2.69, 7.819], [3.82, 6.19, 8.845], [3.97, 0.358, 8.807], [1.701, 3.409, 8.809], [6.396, 2.213, 8.851], [5.355, 4.276, 9.326], [-0.975, 4.987, 10.973], [1.486, 4.108, 11.244], [0.891, 1.507, 11.066], [3.526, 0.635, 11.232], [4.222, 5.851, 11.256], [3.896, 3.266, 11.482], [6.226, 2.293, 11.261], [1.882, 6.701, 11.561], [5.631, 4.245, 13.184], [-0.115, 3.219, 12.942], [-2.113, 6.695, 12.952], [0.191, 5.684, 13.212], [2.211, 2.209, 13.208], [7.622, 0.762, 13.215], [2.905, 4.957, 13.396], [4.89, 1.496, 13.407], [3.913, 3.233, 14.826], [1.892, 6.696, 14.826], [-1.112, 4.958, 15.447], [0.895, 1.484, 15.446], [3.212, 0.5, 15.103], [1.204, 3.965, 15.095], [6.601, 2.477, 15.098], [4.6, 5.946, 15.095], [2.903, 4.96, 16.678], [4.91, 1.484, 16.683], [-2.117, 6.695, 17.294], [-0.11, 3.22, 17.292], [2.596, 2.465, 17.026], [0.591, 5.94, 17.024], [5.213, 3.979, 17.021], [7.217, 0.5, 17.019], [1.882, 6.691, 19.254], [3.89, 3.214, 19.255], [0.901, 1.486, 18.704], [-1.104, 4.962, 18.705], [1.595, 4.204, 18.945], [3.6, 0.728, 18.946], [4.203, 5.713, 18.931], [6.21, 2.238, 18.931]]}}, {"contact_face": "(100)", "contact_strains_percent": [-1.6, -4.2], "area_angstrom2": 55.8, "formula": "Ge59Rh31V24", "electron_barrier_eV": 0.46, "hole_barrier_eV": 0.19, "interface_energy_J_per_m2": 0.17, "rough_electron_barriers_at_the_semiconductors_upper_and_lower_faces_from_the_field_in_its_middle_eV": [0.63, 0.29], "depth_of_the_deepest_atom_whose_bonding_differs_from_the_bulks_angstrom": 4.1, "k_mesh": [4, 4, 1], "largest_force_eV_per_angstrom": 0.055, "relaxation_settled": true, "thickest_mixed_layer_angstrom": 1.2, "contact_atoms": 55, "contact_atoms_over_3.6_angstrom_from_the_semiconductors": 30, "structure_from_the_learned_potential": {"lattice_angstrom": [[0.0, 6.951, 0.0], [-8.027, 0.0, 0.0], [-0.051, 0.383, 36.512]], "species": ["Rh", "Rh", "Rh", "Rh", "Rh", "Rh", "V", "V", "V", "V", "V", "V", "Rh", "Rh", "Rh", "Rh", "Rh", "Rh", "Ge", "Ge", "Ge", "Ge", "Ge", "Ge", "Rh", "Ge", "Ge", "Ge", "Ge", "Ge", "Ge", "Ge", "Ge", "Ge", "Ge", "Ge", "Ge", "Ge", "Ge", "Ge", "Ge", "Ge", "Ge", "Ge", "Ge", "Ge", "Ge", "Ge", "Ge", "Ge", "Ge", "Ge", "Ge", "Ge", "Ge", "Ge", "Ge", "Ge", "Ge", "Ge", "Ge", "Ge", "Ge", "Ge", "Ge", "Ge", "Ge", "Ge", "Ge", "Ge", "Ge", "Ge", "Ge", "Ge", "Ge", "Ge", "Ge", "Ge", "Rh", "Rh", "Rh", "Rh", "Rh", "Rh", "V", "V", "V", "V", "V", "V", "Rh", "Rh", "Rh", "Rh", "Rh", "Rh", "V", "V", "V", "V", "V", "V", "Rh", "Rh", "Rh", "Rh", "Rh", "Rh", "V", "V", "V", "V", "V", "V"], "cartesian_positions_angstrom": [[-5.978, 4.697, -15.525], [-0.625, 1.645, -15.527], [-3.303, 1.646, -15.528], [-5.978, 1.63, -15.522], [-0.622, 4.672, -15.518], [-3.307, 4.671, -15.518], [-1.969, 6.621, -14.533], [-4.646, 6.646, -14.497], [-7.314, 6.646, -14.496], [-1.968, 3.164, -13.809], [-7.256, 3.154, -13.788], [-4.697, 3.154, -13.789], [-3.298, 1.088, -12.808], [-0.637, 1.087, -12.809], [-0.618, 5.191, -12.778], [-3.314, 5.191, -12.773], [-5.978, 5.208, -12.744], [-5.98, 1.131, -12.718], [-3.448, 3.153, -11.456], [-0.485, 3.154, -11.463], [-5.979, 3.194, -11.244], [-1.965, 6.493, -11.241], [-4.631, 6.652, -11.162], [-7.329, 6.649, -11.167], [-1.962, 1.779, -10.23], [-4.081, -0.016, -8.694], [-7.958, -0.008, -8.712], [-6.016, 3.447, -8.712], [-2.002, 3.48, -8.494], [-7.992, 4.632, -7.808], [-4.043, 4.625, -7.807], [-6.022, 1.178, -7.778], [-2.01, 1.077, -7.77], [-6.02, 1.158, -5.325], [0.0, 4.634, -5.325], [-2.007, 1.158, -5.325], [-4.013, 4.634, -5.325], [-4.013, 2.317, -4.506], [-6.02, 5.793, -4.506], [0.0, 2.317, -4.506], [-2.007, 5.793, -4.506], [-4.013, 2.317, -2.048], [-6.02, 5.793, -2.048], [0.0, 2.317, -2.048], [-2.007, 5.793, -2.048], [-2.007, 3.476, -1.229], [-4.013, 6.951, -1.229], [-6.02, 3.476, -1.229], [0.0, 6.951, -1.229], [-2.007, 3.476, 1.229], [-4.013, 6.951, 1.229], [-6.02, 3.476, 1.229], [0.0, 6.951, 1.229], [0.0, 4.634, 2.048], [-2.007, 1.158, 2.048], [-4.013, 4.634, 2.048], [-6.02, 1.158, 2.048], [0.0, 4.634, 4.506], [-2.007, 1.158, 4.506], [-4.013, 4.634, 4.506], [-6.02, 1.158, 4.506], [-6.02, 5.793, 5.325], [0.0, 2.317, 5.325], [-2.007, 5.793, 5.325], [-4.013, 2.317, 5.325], [-8.001, 2.321, 7.781], [-4.05, 2.322, 7.781], [-2.012, 5.836, 7.799], [-6.024, 5.818, 7.809], [-2.012, 3.487, 8.506], [-8.025, 0.022, 8.668], [-4.026, 6.975, 8.668], [-6.027, 3.535, 8.735], [-2.012, 3.539, 10.932], [-4.783, 3.556, 11.106], [-7.266, 3.554, 11.11], [-7.88, 0.068, 11.149], [-4.175, 0.069, 11.149], [-6.024, 1.535, 12.255], [-6.026, 5.527, 12.297], [-3.35, 5.023, 12.446], [-0.674, 5.022, 12.449], [-0.669, 2.067, 12.445], [-3.354, 2.068, 12.445], [-2.011, 0.069, 13.485], [-7.504, 0.074, 13.721], [-4.546, 0.073, 13.721], [-7.253, 3.544, 13.983], [-4.801, 3.544, 13.978], [-2.012, 3.544, 14.131], [-6.027, 1.548, 15.24], [-6.027, 5.541, 15.244], [-0.687, 5.495, 15.278], [-3.34, 5.49, 15.278], [-0.688, 1.592, 15.279], [-3.34, 1.595, 15.279], [-7.381, 0.07, 16.96], [-7.345, 3.544, 16.412], [-2.019, 0.069, 16.96], [-2.01, 3.544, 16.48], [-4.675, 0.07, 16.96], [-4.718, 3.544, 16.409], [-6.027, 1.945, 18.07], [-6.027, 5.143, 18.07], [-0.672, 1.96, 18.09], [-0.672, 5.126, 18.09], [-3.355, 1.967, 18.088], [-3.356, 5.119, 18.088], [-7.371, 0.067, 19.518], [-7.35, 3.545, 19.495], [-2.017, 0.064, 19.505], [-2.012, 3.545, 19.51], [-4.683, 0.067, 19.516], [-4.711, 3.545, 19.497]]}, "structure_relaxed_in_r2scan": {"lattice_angstrom": [[0.0, 6.951, 0.0], [-8.027, 0.0, 0.0], [-0.052, 0.314, 36.433]], "species": ["Rh", "Rh", "Rh", "Rh", "Rh", "Rh", "V", "V", "V", "V", "V", "V", "Rh", "Rh", "Rh", "Rh", "Rh", "Rh", "Ge", "Ge", "Ge", "Ge", "Ge", "Ge", "Rh", "Ge", "Ge", "Ge", "Ge", "Ge", "Ge", "Ge", "Ge", "Ge", "Ge", "Ge", "Ge", "Ge", "Ge", "Ge", "Ge", "Ge", "Ge", "Ge", "Ge", "Ge", "Ge", "Ge", "Ge", "Ge", "Ge", "Ge", "Ge", "Ge", "Ge", "Ge", "Ge", "Ge", "Ge", "Ge", "Ge", "Ge", "Ge", "Ge", "Ge", "Ge", "Ge", "Ge", "Ge", "Ge", "Ge", "Ge", "Ge", "Ge", "Ge", "Ge", "Ge", "Ge", "Rh", "Rh", "Rh", "Rh", "Rh", "Rh", "V", "V", "V", "V", "V", "V", "Rh", "Rh", "Rh", "Rh", "Rh", "Rh", "V", "V", "V", "V", "V", "V", "Rh", "Rh", "Rh", "Rh", "Rh", "Rh", "V", "V", "V", "V", "V", "V"], "cartesian_positions_angstrom": [[-5.982, 4.736, -15.474], [-0.626, 1.706, -15.475], [-3.312, 1.705, -15.474], [-5.982, 1.712, -15.463], [-0.627, 4.736, -15.477], [-3.312, 4.736, -15.477], [-1.97, 6.688, -14.453], [-4.648, 6.702, -14.44], [-7.319, 6.701, -14.441], [-1.974, 3.216, -13.782], [-7.265, 3.21, -13.718], [-4.697, 3.21, -13.719], [-3.295, 1.168, -12.741], [-0.645, 1.167, -12.746], [-0.625, 5.226, -12.758], [-3.315, 5.225, -12.756], [-5.982, 5.268, -12.706], [-5.983, 1.184, -12.668], [-3.406, 3.234, -11.333], [-0.525, 3.233, -11.346], [-5.978, 3.25, -11.207], [-1.971, 6.532, -11.269], [-4.634, 6.703, -11.134], [-7.336, 6.699, -11.138], [-1.956, 1.728, -10.189], [-4.102, -0.015, -8.677], [-7.96, -0.002, -8.697], [-6.029, 3.45, -8.68], [-2.015, 3.468, -8.444], [-8.003, 4.637, -7.803], [-4.056, 4.627, -7.8], [-6.032, 1.176, -7.766], [-2.028, 1.067, -7.766], [-6.02, 1.158, -5.325], [0.0, 4.634, -5.325], [-2.007, 1.158, -5.325], [-4.013, 4.634, -5.325], [-4.013, 2.317, -4.506], [-6.02, 5.793, -4.506], [0.0, 2.317, -4.506], [-2.007, 5.793, -4.506], [-4.013, 2.317, -2.048], [-6.02, 5.793, -2.048], [0.0, 2.317, -2.048], [-2.007, 5.793, -2.048], [-2.007, 3.476, -1.229], [-4.013, 6.951, -1.229], [-6.02, 3.476, -1.229], [0.0, 6.951, -1.229], [-2.007, 3.476, 1.229], [-4.013, 6.951, 1.229], [-6.02, 3.476, 1.229], [0.0, 6.951, 1.229], [0.0, 4.634, 2.048], [-2.007, 1.158, 2.048], [-4.013, 4.634, 2.048], [-6.02, 1.158, 2.048], [0.0, 4.634, 4.506], [-2.007, 1.158, 4.506], [-4.013, 4.634, 4.506], [-6.02, 1.158, 4.506], [-6.02, 5.793, 5.325], [0.0, 2.317, 5.325], [-2.007, 5.793, 5.325], [-4.013, 2.317, 5.325], [-7.994, 2.308, 7.788], [-4.033, 2.305, 7.779], [-2.006, 5.816, 7.8], [-6.018, 5.798, 7.794], [-2.004, 3.469, 8.52], [-8.011, -0.002, 8.649], [-4.027, 6.951, 8.648], [-6.005, 3.505, 8.706], [-2.018, 3.51, 10.937], [-4.814, 3.533, 11.14], [-7.249, 3.532, 11.165], [-7.826, 0.046, 11.118], [-4.246, 0.046, 11.117], [-6.036, 1.512, 12.275], [-6.035, 5.514, 12.326], [-3.348, 5.023, 12.462], [-0.698, 5.025, 12.467], [-0.692, 2.026, 12.47], [-3.354, 2.029, 12.465], [-2.023, 0.053, 13.515], [-7.544, 0.055, 13.726], [-4.526, 0.055, 13.724], [-7.281, 3.529, 13.97], [-4.791, 3.529, 13.964], [-2.024, 3.529, 14.141], [-6.036, 1.532, 15.236], [-6.036, 5.527, 15.243], [-0.7, 5.498, 15.304], [-3.345, 5.498, 15.302], [-0.7, 1.56, 15.307], [-3.345, 1.56, 15.305], [-7.355, 0.054, 16.948], [-7.389, 3.53, 16.375], [-2.022, 0.054, 16.963], [-2.019, 3.527, 16.493], [-4.715, 0.054, 16.948], [-4.682, 3.53, 16.372], [-6.034, 1.944, 18.035], [-6.034, 5.116, 18.037], [-0.676, 1.92, 18.085], [-0.677, 5.136, 18.084], [-3.366, 1.92, 18.083], [-3.365, 5.136, 18.082], [-7.364, 0.054, 19.509], [-7.368, 3.53, 19.458], [-2.02, 0.054, 19.521], [-2.022, 3.526, 19.465], [-4.705, 0.054, 19.51], [-4.7, 3.53, 19.456]]}}, {"contact_face": "(100)", "contact_strains_percent": [7.0, -5.5], "area_angstrom2": 69.7, "formula": "Ge74Rh42V35", "electron_barrier_eV": 0.53, "hole_barrier_eV": 0.12, "interface_energy_J_per_m2": 0.16, "k_mesh": [4, 4, 1], "largest_force_eV_per_angstrom": 0.058, "relaxation_settled": true, "thickest_mixed_layer_angstrom": 0.0, "contact_atoms": 77, "contact_atoms_over_3.6_angstrom_from_the_semiconductors": 49, "structure_from_the_learned_potential": {"lattice_angstrom": [[0.0, 6.951, 0.0], [-10.033, -3.476, 0.0], [-4.157, -0.04, 38.704]], "species": ["Rh", "Rh", "Rh", "Rh", "Rh", "Rh", "Rh", "V", "V", "V", "V", "V", "V", "V", "Rh", "Rh", "Rh", "Rh", "Rh", "Rh", "Rh", "Ge", "Ge", "Ge", "Ge", "Ge", "Ge", "Ge", "Ge", "Ge", "Ge", "Ge", "Ge", "Ge", "Ge", "Ge", "Ge", "Ge", "Ge", "Ge", "Ge", "Ge", "Ge", "Ge", "Ge", "Ge", "Ge", "Ge", "Ge", "Ge", "Ge", "Ge", "Ge", "Ge", "Ge", "Ge", "Ge", "Ge", "Ge", "Ge", "Ge", "Ge", "Ge", "Ge", "Ge", "Ge", "Ge", "Ge", "Ge", "Ge", "Ge", "Ge", "Ge", "Ge", "Ge", "Ge", "Ge", "Ge", "Ge", "Ge", "Ge", "Ge", "Ge", "Ge", "Ge", "Ge", "Ge", "Ge", "Ge", "Ge", "Ge", "Ge", "Ge", "Ge", "Ge", "Rh", "Rh", "Rh", "Rh", "Rh", "Rh", "Rh", "V", "V", "V", "V", "V", "V", "V", "Rh", "Rh", "Rh", "Rh", "Rh", "Rh", "Rh", "V", "V", "V", "V", "V", "V", "V", "Rh", "Rh", "Rh", "Rh", "Rh", "Rh", "Rh", "V", "V", "V", "V", "V", "V", "V", "Rh", "Rh", "Rh", "Rh", "Rh", "Rh", "Rh", "V", "V", "V", "V", "V", "V", "V"], "cartesian_positions_angstrom": [[-2.938, 1.769, -15.216], [-8.457, -2.089, -15.187], [-5.981, -0.463, -15.182], [0.097, 3.998, -15.186], [-7.457, 2.143, -15.184], [-4.17, 4.352, -15.197], [-1.713, 6.134, -15.191], [-7.96, 0.03, -13.791], [-6.34, 4.159, -13.87], [-0.715, 1.572, -13.993], [-9.575, 2.848, -13.874], [-5.17, 1.958, -14.002], [-2.043, 3.84, -13.865], [-3.838, -0.305, -13.869], [-2.935, 1.773, -12.46], [-9.915, 0.553, -12.365], [-4.151, 4.393, -12.405], [-8.453, -2.068, -12.37], [-6.004, -0.486, -12.359], [-7.458, 2.127, -12.357], [-1.731, 6.098, -12.391], [-0.726, 1.606, -11.398], [-5.146, 1.961, -11.416], [-6.358, 4.274, -11.099], [-9.548, 2.757, -11.103], [-2.095, 3.901, -11.084], [-3.796, -0.354, -11.091], [-7.965, 0.027, -10.941], [-6.016, 3.569, -8.692], [-9.958, 3.422, -8.698], [-3.968, -0.02, -8.644], [-2.008, 3.518, -8.633], [-8.011, 0.006, -8.517], [-1.955, 1.156, -7.856], [-5.978, 1.206, -7.832], [-8.018, -2.326, -7.767], [-4.005, 4.648, -7.77], [-10.034, 1.16, -7.758], [-8.027, -2.317, -5.325], [-4.013, 4.634, -5.325], [-6.02, 1.158, -5.325], [0.0, 4.634, -5.325], [-2.007, 1.158, -5.325], [-6.02, -1.158, -4.506], [-2.007, 5.793, -4.506], [-4.013, 2.317, -4.506], [-8.027, 2.317, -4.506], [0.0, 2.317, -4.506], [-6.02, -1.158, -2.048], [-2.007, 5.793, -2.048], [-4.013, 2.317, -2.048], [-8.027, 2.317, -2.048], [0.0, 2.317, -2.048], [-4.013, 0.0, -1.229], [0.0, 6.951, -1.229], [-2.007, 3.476, -1.229], [-6.02, 3.476, -1.229], [-8.027, 0.0, -1.229], [-4.013, 0.0, 1.229], [0.0, 6.951, 1.229], [-2.007, 3.476, 1.229], [-6.02, 3.476, 1.229], [-8.027, 0.0, 1.229], [-2.007, 1.158, 2.048], [-8.027, -2.317, 2.048], [0.0, 4.634, 2.048], [-4.013, 4.634, 2.048], [-6.02, 1.158, 2.048], [-2.007, 1.158, 4.506], [-8.027, -2.317, 4.506], [0.0, 4.634, 4.506], [-4.013, 4.634, 4.506], [-6.02, 1.158, 4.506], [0.0, 2.317, 5.325], [-6.02, -1.158, 5.325], [-8.027, 2.317, 5.325], [-2.007, 5.793, 5.325], [-4.013, 2.317, 5.325], [-6.025, -1.172, 7.771], [-10.03, -1.158, 7.759], [-2.011, 5.805, 7.766], [-4.051, 2.274, 7.831], [-8.074, 2.325, 7.856], [-2.019, 3.472, 8.517], [-8.022, -0.038, 8.628], [-6.061, 3.497, 8.646], [-4.013, -0.091, 8.684], [-0.071, 0.058, 8.7], [-2.076, 3.453, 10.94], [-7.945, -0.423, 11.077], [-6.242, 3.835, 11.093], [-3.677, -0.798, 11.089], [-0.49, 0.719, 11.108], [-9.313, 1.859, 11.397], [-4.896, 1.506, 11.413], [-2.581, 1.362, 12.362], [-1.58, 5.558, 12.372], [-8.307, -2.608, 12.394], [-0.125, 2.931, 12.366], [-4.034, 3.977, 12.361], [-5.889, -0.904, 12.405], [-7.098, 1.723, 12.464], [-7.996, -0.359, 13.86], [-6.204, 3.788, 13.869], [-3.701, -0.681, 13.866], [-9.329, 1.904, 13.994], [-4.875, 1.519, 14.003], [-0.466, 0.634, 13.878], [-2.082, 3.449, 13.787], [-8.332, -2.648, 15.193], [-5.873, -0.865, 15.2], [-1.583, 5.57, 15.192], [-4.062, 3.95, 15.181], [-2.583, 1.338, 15.188], [-10.138, -0.508, 15.187], [-7.102, 1.72, 15.219], [-9.323, 1.894, 16.612], [-0.471, 0.624, 16.592], [-3.699, -0.665, 16.585], [-6.206, 3.783, 16.605], [-2.085, 3.455, 16.602], [-4.882, 1.535, 16.614], [-7.995, -0.345, 16.602], [-7.102, 1.722, 17.98], [-8.332, -2.652, 17.97], [-1.573, 5.579, 17.974], [-4.071, 3.972, 17.967], [-10.129, -0.526, 17.971], [-2.596, 1.333, 17.971], [-5.87, -0.853, 17.974], [-9.316, 1.898, 19.352], [-0.465, 0.629, 19.351], [-3.702, -0.664, 19.35], [-6.212, 3.791, 19.349], [-2.084, 3.457, 19.35], [-4.887, 1.537, 19.352], [-7.988, -0.347, 19.352], [-7.098, 1.725, 20.727], [-8.331, -2.651, 20.733], [-1.572, 5.582, 20.738], [-4.07, 3.973, 20.734], [-10.129, -0.524, 20.736], [-2.594, 1.336, 20.734], [-5.869, -0.852, 20.737], [-9.32, 1.898, 22.09], [-0.467, 0.629, 22.117], [-3.697, -0.659, 22.116], [-6.204, 3.79, 22.099], [-2.083, 3.46, 22.099], [-4.88, 1.542, 22.091], [-7.994, -0.34, 22.1]]}, "structure_relaxed_in_r2scan": {"lattice_angstrom": [[0.0, 6.951, 0.0], [-10.033, -3.476, 0.0], [-4.143, -0.038, 38.655]], "species": ["Rh", "Rh", "Rh", "Rh", "Rh", "Rh", "Rh", "V", "V", "V", "V", "V", "V", "V", "Rh", "Rh", "Rh", "Rh", "Rh", "Rh", "Rh", "Ge", "Ge", "Ge", "Ge", "Ge", "Ge", "Ge", "Ge", "Ge", "Ge", "Ge", "Ge", "Ge", "Ge", "Ge", "Ge", "Ge", "Ge", "Ge", "Ge", "Ge", "Ge", "Ge", "Ge", "Ge", "Ge", "Ge", "Ge", "Ge", "Ge", "Ge", "Ge", "Ge", "Ge", "Ge", "Ge", "Ge", "Ge", "Ge", "Ge", "Ge", "Ge", "Ge", "Ge", "Ge", "Ge", "Ge", "Ge", "Ge", "Ge", "Ge", "Ge", "Ge", "Ge", "Ge", "Ge", "Ge", "Ge", "Ge", "Ge", "Ge", "Ge", "Ge", "Ge", "Ge", "Ge", "Ge", "Ge", "Ge", "Ge", "Ge", "Ge", "Ge", "Ge", "Rh", "Rh", "Rh", "Rh", "Rh", "Rh", "Rh", "V", "V", "V", "V", "V", "V", "V", "Rh", "Rh", "Rh", "Rh", "Rh", "Rh", "Rh", "V", "V", "V", "V", "V", "V", "V", "Rh", "Rh", "Rh", "Rh", "Rh", "Rh", "Rh", "V", "V", "V", "V", "V", "V", "V", "Rh", "Rh", "Rh", "Rh", "Rh", "Rh", "Rh", "V", "V", "V", "V", "V", "V", "V"], "cartesian_positions_angstrom": [[-2.952, 1.761, -15.236], [-8.461, -2.099, -15.182], [-6.02, -0.514, -15.178], [0.113, 4.037, -15.18], [-7.478, 2.148, -15.18], [-4.183, 4.337, -15.214], [-1.722, 6.138, -15.209], [-7.968, 0.028, -13.722], [-6.363, 4.141, -13.825], [-0.723, 1.574, -14.005], [-9.579, 2.853, -13.827], [-5.183, 1.943, -14.011], [-2.072, 3.833, -13.872], [-3.838, -0.312, -13.87], [-2.945, 1.761, -12.456], [-9.966, 0.587, -12.339], [-4.16, 4.358, -12.42], [-8.462, -2.057, -12.351], [-5.982, -0.54, -12.33], [-7.474, 2.097, -12.334], [-1.749, 6.112, -12.408], [-0.731, 1.614, -11.441], [-5.161, 1.945, -11.459], [-6.352, 4.25, -11.054], [-9.58, 2.767, -11.066], [-2.109, 3.915, -11.069], [-3.805, -0.38, -11.08], [-7.982, 0.016, -10.938], [-6.034, 3.589, -8.654], [-9.963, 3.414, -8.67], [-3.976, -0.012, -8.642], [-2.022, 3.518, -8.626], [-8.024, 0.011, -8.513], [-1.963, 1.15, -7.864], [-5.989, 1.208, -7.846], [-8.032, -2.323, -7.754], [-4.013, 4.652, -7.761], [-10.048, 1.151, -7.75], [-8.027, -2.317, -5.325], [-4.013, 4.634, -5.325], [-6.02, 1.158, -5.325], [0.0, 4.634, -5.325], [-2.007, 1.158, -5.325], [-6.02, -1.158, -4.506], [-2.007, 5.793, -4.506], [-4.013, 2.317, -4.506], [-8.027, 2.317, -4.506], [0.0, 2.317, -4.506], [-6.02, -1.158, -2.048], [-2.007, 5.793, -2.048], [-4.013, 2.317, -2.048], [-8.027, 2.317, -2.048], [0.0, 2.317, -2.048], [-4.013, 0.0, -1.229], [0.0, 6.951, -1.229], [-2.007, 3.476, -1.229], [-6.02, 3.476, -1.229], [-8.027, 0.0, -1.229], [-4.013, 0.0, 1.229], [0.0, 6.951, 1.229], [-2.007, 3.476, 1.229], [-6.02, 3.476, 1.229], [-8.027, 0.0, 1.229], [-2.007, 1.158, 2.048], [-8.027, -2.317, 2.048], [0.0, 4.634, 2.048], [-4.013, 4.634, 2.048], [-6.02, 1.158, 2.048], [-2.007, 1.158, 4.506], [-8.027, -2.317, 4.506], [0.0, 4.634, 4.506], [-4.013, 4.634, 4.506], [-6.02, 1.158, 4.506], [0.0, 2.317, 5.325], [-6.02, -1.158, 5.325], [-8.027, 2.317, 5.325], [-2.007, 5.793, 5.325], [-4.013, 2.317, 5.325], [-6.024, -1.174, 7.763], [-10.022, -1.148, 7.752], [-2.004, 5.802, 7.756], [-4.048, 2.271, 7.848], [-8.074, 2.329, 7.866], [-2.013, 3.468, 8.518], [-8.015, -0.039, 8.629], [-6.061, 3.491, 8.647], [-4.003, -0.111, 8.654], [-0.074, 0.064, 8.675], [-2.063, 3.465, 10.944], [-7.935, -0.434, 11.074], [-6.238, 3.86, 11.087], [-3.69, -0.769, 11.057], [-0.461, 0.713, 11.074], [-9.312, 1.862, 11.45], [-4.884, 1.529, 11.469], [-2.569, 1.385, 12.342], [-1.581, 5.539, 12.36], [-8.295, -2.627, 12.416], [-0.078, 2.898, 12.347], [-4.062, 4.026, 12.336], [-5.885, -0.873, 12.427], [-7.098, 1.726, 12.465], [-7.974, -0.35, 13.879], [-6.208, 3.795, 13.879], [-3.682, -0.659, 13.832], [-9.322, 1.908, 14.014], [-4.862, 1.54, 14.021], [-0.466, 0.631, 13.836], [-2.078, 3.453, 13.73], [-8.324, -2.654, 15.218], [-5.863, -0.853, 15.223], [-1.584, 5.582, 15.191], [-4.027, 3.998, 15.186], [-2.567, 1.334, 15.19], [-10.159, -0.552, 15.19], [-7.094, 1.722, 15.246], [-9.328, 1.877, 16.596], [-0.449, 0.583, 16.592], [-3.706, -0.614, 16.592], [-6.194, 3.746, 16.631], [-2.078, 3.46, 16.565], [-4.86, 1.567, 16.596], [-7.995, -0.302, 16.632], [-7.095, 1.722, 17.968], [-8.332, -2.664, 17.958], [-1.585, 5.579, 17.95], [-4.039, 4.01, 17.951], [-10.152, -0.565, 17.952], [-2.571, 1.341, 17.948], [-5.858, -0.843, 17.961], [-9.326, 1.88, 19.332], [-0.456, 0.592, 19.333], [-3.702, -0.622, 19.333], [-6.202, 3.766, 19.334], [-2.08, 3.461, 19.332], [-4.866, 1.565, 19.334], [-7.99, -0.32, 19.332], [-7.097, 1.723, 20.698], [-8.334, -2.663, 20.704], [-1.587, 5.58, 20.717], [-4.04, 4.011, 20.713], [-10.153, -0.564, 20.714], [-2.572, 1.342, 20.715], [-5.86, -0.841, 20.707], [-9.33, 1.878, 22.07], [-0.452, 0.584, 22.074], [-3.708, -0.613, 22.073], [-6.196, 3.747, 22.034], [-2.08, 3.461, 22.1], [-4.862, 1.568, 22.069], [-7.997, -0.301, 22.034]]}}, {"contact_face": "(100)", "contact_strains_percent": [0.5, -6.2], "area_angstrom2": 83.7, "formula": "Ge86Rh45V36", "electron_barrier_eV": 0.64, "hole_barrier_eV": 0.01, "interface_energy_J_per_m2": 0.2, "k_mesh": [4, 4, 1], "largest_force_eV_per_angstrom": 0.109, "relaxation_settled": true, "thickest_mixed_layer_angstrom": 0.0, "contact_atoms": 81, "contact_atoms_over_3.6_angstrom_from_the_semiconductors": 45, "structure_from_the_learned_potential": {"lattice_angstrom": [[-8.027, 0.0, 0.0], [2.007, -10.427, 0.0], [5.024, -3.323, 36.173]], "species": ["Rh", "Rh", "Rh", "Rh", "Rh", "Rh", "Rh", "Rh", "Rh", "V", "V", "V", "V", "V", "V", "V", "V", "V", "Rh", "Rh", "Rh", "Rh", "Rh", "Rh", "Rh", "Rh", "Rh", "Ge", "Ge", "Ge", "Ge", "Ge", "Ge", "Ge", "Ge", "Ge", "Ge", "Ge", "Ge", "Ge", "Ge", "Ge", "Ge", "Ge", "Ge", "Ge", "Ge", "Ge", "Ge", "Ge", "Ge", "Ge", "Ge", "Ge", "Ge", "Ge", "Ge", "Ge", "Ge", "Ge", "Ge", "Ge", "Ge", "Ge", "Ge", "Ge", "Ge", "Ge", "Ge", "Ge", "Ge", "Ge", "Ge", "Ge", "Ge", "Ge", "Ge", "Ge", "Ge", "Ge", "Ge", "Ge", "Ge", "Ge", "Ge", "Ge", "Ge", "Ge", "Ge", "Ge", "Ge", "Ge", "Ge", "Ge", "Ge", "Ge", "Ge", "Ge", "Ge", "Ge", "Ge", "Ge", "Ge", "Ge", "Ge", "Ge", "Ge", "Ge", "Ge", "Ge", "Ge", "Ge", "Ge", "Rh", "Rh", "Rh", "Rh", "Rh", "Rh", "Rh", "Rh", "Rh", "V", "V", "V", "V", "V", "V", "V", "V", "V", "Rh", "Rh", "Rh", "Rh", "Rh", "Rh", "Rh", "Rh", "Rh", "V", "V", "V", "V", "V", "V", "V", "V", "V", "Rh", "Rh", "Rh", "Rh", "Rh", "Rh", "Rh", "Rh", "Rh", "V", "V", "V", "V", "V", "V", "V", "V", "V"], "cartesian_positions_angstrom": [[-1.363, -5.503, -15.311], [1.077, -9.003, -15.292], [-6.707, -5.255, -15.246], [-1.564, -8.578, -15.272], [-1.105, -1.574, -15.239], [-4.006, -5.005, -15.195], [-3.796, -2.009, -15.236], [-4.247, -8.958, -15.236], [-6.442, -1.543, -15.131], [0.074, -7.07, -14.033], [-2.979, -6.98, -13.823], [-5.329, -7.044, -13.988], [-5.466, -3.468, -13.738], [-2.287, -3.602, -13.89], [-4.705, -0.046, -13.864], [-5.76, -10.394, -13.662], [0.149, -3.492, -13.705], [-2.385, -0.052, -13.544], [-6.664, -5.496, -12.448], [-1.326, -5.524, -12.491], [1.26, -8.483, -12.374], [-1.43, -8.456, -12.433], [-1.001, -1.799, -12.392], [-3.72, -2.149, -12.409], [-4.108, -8.942, -12.328], [-6.274, -1.367, -12.286], [-3.971, -5.008, -12.314], [-5.757, -3.501, -11.171], [-4.287, -0.061, -11.215], [-5.907, -10.449, -11.022], [-5.266, -6.988, -11.1], [-2.17, -3.593, -11.12], [-2.77, -6.961, -11.034], [-0.031, -6.946, -10.913], [-3.996, -6.997, -8.706], [-5.991, -3.482, -8.689], [-4.03, -0.025, -8.716], [-8.03, -0.005, -8.587], [-2.013, -3.498, -8.652], [0.002, -6.945, -8.488], [0.01, -2.345, -7.824], [-4.006, -2.317, -7.807], [-3.997, -9.29, -7.798], [-0.03, -9.299, -7.795], [-5.982, -5.776, -7.783], [-2.031, -5.783, -7.756], [0.0, -2.317, -5.325], [0.0, -9.268, -5.325], [-4.013, -2.317, -5.325], [-4.013, -9.268, -5.325], [-6.02, -5.793, -5.325], [-2.007, -5.793, -5.325], [-6.02, -1.158, -4.506], [-6.02, -8.11, -4.506], [-2.007, -1.158, -4.506], [-2.007, -8.11, -4.506], [-4.013, -4.634, -4.506], [0.0, -4.634, -4.506], [-6.02, -1.158, -2.048], [-6.02, -8.11, -2.048], [-2.007, -1.158, -2.048], [-2.007, -8.11, -2.048], [-4.013, -4.634, -2.048], [0.0, -4.634, -2.048], [-4.013, 0.0, -1.229], [-4.013, -6.951, -1.229], [0.0, 0.0, -1.229], [0.0, -6.951, -1.229], [-2.007, -3.476, -1.229], [-6.02, -3.476, -1.229], [-4.013, 0.0, 1.229], [-4.013, -6.951, 1.229], [0.0, 0.0, 1.229], [0.0, -6.951, 1.229], [-2.007, -3.476, 1.229], [-6.02, -3.476, 1.229], [0.0, -9.268, 2.048], [-2.007, -5.793, 2.048], [-4.013, -9.268, 2.048], [-6.02, -5.793, 2.048], [0.0, -2.317, 2.048], [-4.013, -2.317, 2.048], [0.0, -9.268, 4.506], [-2.007, -5.793, 4.506], [-4.013, -9.268, 4.506], [-6.02, -5.793, 4.506], [0.0, -2.317, 4.506], [-4.013, -2.317, 4.506], [-6.02, -8.11, 5.325], [0.0, -4.634, 5.325], [-2.007, -8.11, 5.325], [-4.013, -4.634, 5.325], [-6.02, -1.158, 5.325], [-2.007, -1.158, 5.325], [-5.996, -1.163, 7.757], [-2.044, -1.178, 7.78], [-5.991, -8.078, 7.796], [-2.019, -8.086, 7.8], [-4.019, -4.632, 7.804], [-0.011, -4.604, 7.825], [-0.008, -0.006, 8.489], [-6.013, -3.451, 8.641], [0.004, -6.942, 8.594], [-3.996, -6.924, 8.711], [-2.037, -3.468, 8.693], [-2.018, -10.379, 8.706], [2.015, -10.421, 10.912], [-5.853, -3.34, 11.101], [-3.274, -10.399, 11.026], [-0.777, -10.369, 11.095], [-0.118, -6.909, 11.03], [-3.749, -6.873, 11.209], [-2.288, -3.434, 11.177], [-4.073, -1.927, 12.312], [-1.769, -5.564, 12.291], [-1.932, -8.42, 12.329], [-4.322, -4.782, 12.408], [0.979, -5.099, 12.393], [0.724, -8.889, 12.383], [-4.611, -8.908, 12.433], [-6.72, -1.425, 12.486], [-1.386, -1.442, 12.449], [-5.678, -6.873, 13.533], [-0.183, -3.432, 13.736], [-0.271, -6.955, 13.648], [-3.355, -6.884, 13.85], [-5.751, -3.319, 13.884], [-2.591, -3.464, 13.755], [-0.725, -10.331, 13.99], [-3.07, -10.384, 13.82], [1.92, -10.314, 14.01], [-1.619, -5.402, 15.141], [-1.801, -8.398, 15.224], [-4.261, -4.923, 15.239], [-4.046, -1.931, 15.212], [1.076, -5.325, 15.229], [-4.487, -8.788, 15.266], [0.898, -8.395, 15.269], [-1.349, -1.671, 15.261], [-6.689, -1.433, 15.319], [-2.964, -10.369, 16.611], [-3.17, -6.867, 16.759], [-2.545, -3.481, 16.541], [-0.559, -10.302, 16.702], [-0.4, -6.859, 16.7], [-0.068, -3.459, 16.588], [1.889, -10.25, 16.783], [-5.453, -6.853, 16.583], [-5.725, -3.405, 16.697], [-6.644, -1.441, 18.094], [-4.422, -8.808, 18.084], [-4.188, -4.928, 18.074], [-4.002, -1.933, 18.02], [-1.738, -8.506, 18.112], [-1.531, -5.202, 18.078], [-1.3, -1.691, 18.065], [0.962, -8.318, 18.16], [1.145, -5.342, 18.097], [-2.917, -10.421, 19.381], [-3.003, -6.801, 19.639], [-2.57, -3.421, 19.406], [-0.484, -10.363, 19.482], [-0.475, -6.78, 19.663], [0.083, -3.411, 19.38], [1.931, -10.3, 19.57], [-5.349, -6.845, 19.475], [-5.629, -3.402, 19.567]]}, "structure_relaxed_in_r2scan": {"lattice_angstrom": [[-8.027, 0.0, 0.0], [2.007, -10.427, 0.0], [5.21, -3.325, 36.155]], "species": ["Rh", "Rh", "Rh", "Rh", "Rh", "Rh", "Rh", "Rh", "Rh", "V", "V", "V", "V", "V", "V", "V", "V", "V", "Rh", "Rh", "Rh", "Rh", "Rh", "Rh", "Rh", "Rh", "Rh", "Ge", "Ge", "Ge", "Ge", "Ge", "Ge", "Ge", "Ge", "Ge", "Ge", "Ge", "Ge", "Ge", "Ge", "Ge", "Ge", "Ge", "Ge", "Ge", "Ge", "Ge", "Ge", "Ge", "Ge", "Ge", "Ge", "Ge", "Ge", "Ge", "Ge", "Ge", "Ge", "Ge", "Ge", "Ge", "Ge", "Ge", "Ge", "Ge", "Ge", "Ge", "Ge", "Ge", "Ge", "Ge", "Ge", "Ge", "Ge", "Ge", "Ge", "Ge", "Ge", "Ge", "Ge", "Ge", "Ge", "Ge", "Ge", "Ge", "Ge", "Ge", "Ge", "Ge", "Ge", "Ge", "Ge", "Ge", "Ge", "Ge", "Ge", "Ge", "Ge", "Ge", "Ge", "Ge", "Ge", "Ge", "Ge", "Ge", "Ge", "Ge", "Ge", "Ge", "Ge", "Ge", "Ge", "Rh", "Rh", "Rh", "Rh", "Rh", "Rh", "Rh", "Rh", "Rh", "V", "V", "V", "V", "V", "V", "V", "V", "V", "Rh", "Rh", "Rh", "Rh", "Rh", "Rh", "Rh", "Rh", "Rh", "V", "V", "V", "V", "V", "V", "V", "V", "V", "Rh", "Rh", "Rh", "Rh", "Rh", "Rh", "Rh", "Rh", "Rh", "V", "V", "V", "V", "V", "V", "V", "V", "V"], "cartesian_positions_angstrom": [[-1.532, -5.479, -15.31], [0.923, -9.014, -15.331], [-6.873, -5.239, -15.288], [-1.722, -8.589, -15.283], [-1.234, -1.614, -15.249], [-4.156, -5.016, -15.236], [-3.924, -2.008, -15.238], [-4.403, -8.965, -15.284], [-6.566, -1.577, -15.176], [-0.122, -7.056, -14.013], [-3.128, -7.012, -13.791], [-5.487, -7.025, -14.095], [-5.615, -3.501, -13.719], [-2.42, -3.585, -13.842], [-4.854, -0.051, -13.875], [-5.884, -10.429, -13.696], [0.021, -3.506, -13.679], [-2.556, -0.024, -13.568], [-6.826, -5.473, -12.488], [-1.493, -5.518, -12.44], [1.072, -8.552, -12.471], [-1.619, -8.428, -12.361], [-1.162, -1.748, -12.468], [-3.862, -2.127, -12.418], [-4.291, -9.026, -12.374], [-6.439, -1.429, -12.322], [-4.108, -4.984, -12.366], [-5.814, -3.505, -11.127], [-4.464, -0.066, -11.196], [-6.023, -10.501, -11.005], [-5.312, -7.015, -11.439], [-2.271, -3.527, -11.093], [-2.946, -6.912, -10.899], [-0.116, -6.959, -10.932], [-3.83, -6.958, -8.56], [-6.006, -3.485, -8.658], [-4.048, -0.026, -8.718], [-8.03, 0.039, -8.575], [-2.02, -3.468, -8.639], [0.048, -6.957, -8.514], [0.002, -2.31, -7.824], [-4.021, -2.313, -7.803], [-3.978, -9.28, -7.783], [-0.045, -9.293, -7.798], [-5.929, -5.797, -7.824], [-1.911, -5.73, -7.713], [0.0, -2.317, -5.325], [0.0, -9.268, -5.325], [-4.013, -2.317, -5.325], [-4.013, -9.268, -5.325], [-6.02, -5.793, -5.325], [-2.007, -5.793, -5.325], [-6.02, -1.158, -4.506], [-6.02, -8.11, -4.506], [-2.007, -1.158, -4.506], [-2.007, -8.11, -4.506], [-4.013, -4.634, -4.506], [0.0, -4.634, -4.506], [-6.02, -1.158, -2.048], [-6.02, -8.11, -2.048], [-2.007, -1.158, -2.048], [-2.007, -8.11, -2.048], [-4.013, -4.634, -2.048], [0.0, -4.634, -2.048], [-4.013, 0.0, -1.229], [-4.013, -6.951, -1.229], [0.0, 0.0, -1.229], [0.0, -6.951, -1.229], [-2.007, -3.476, -1.229], [-6.02, -3.476, -1.229], [-4.013, 0.0, 1.229], [-4.013, -6.951, 1.229], [0.0, 0.0, 1.229], [0.0, -6.951, 1.229], [-2.007, -3.476, 1.229], [-6.02, -3.476, 1.229], [0.0, -9.268, 2.048], [-2.007, -5.793, 2.048], [-4.013, -9.268, 2.048], [-6.02, -5.793, 2.048], [0.0, -2.317, 2.048], [-4.013, -2.317, 2.048], [0.0, -9.268, 4.506], [-2.007, -5.793, 4.506], [-4.013, -9.268, 4.506], [-6.02, -5.793, 4.506], [0.0, -2.317, 4.506], [-4.013, -2.317, 4.506], [-6.02, -8.11, 5.325], [0.0, -4.634, 5.325], [-2.007, -8.11, 5.325], [-4.013, -4.634, 5.325], [-6.02, -1.158, 5.325], [-2.007, -1.158, 5.325], [-6.124, -1.213, 7.713], [-2.114, -1.16, 7.823], [-5.992, -8.089, 7.797], [-2.051, -8.097, 7.787], [-4.013, -4.635, 7.8], [-0.016, -4.633, 7.827], [-0.067, 0.001, 8.513], [-6.014, -3.478, 8.625], [-0.007, -6.983, 8.578], [-3.997, -6.925, 8.704], [-2.035, -3.466, 8.678], [-2.2, -10.417, 8.574], [2.068, -10.436, 10.932], [-5.755, -3.408, 11.07], [-3.129, -10.463, 10.909], [-0.764, -10.366, 11.43], [-0.019, -6.855, 11.007], [-3.608, -6.876, 11.179], [-2.252, -3.433, 11.156], [-3.975, -1.962, 12.372], [-1.648, -5.518, 12.307], [-1.788, -8.35, 12.376], [-4.223, -4.821, 12.436], [1.095, -5.118, 12.465], [0.872, -8.841, 12.457], [-4.462, -8.946, 12.355], [-6.591, -1.446, 12.447], [-1.262, -1.484, 12.502], [-5.556, -6.903, 13.535], [-0.098, -3.427, 13.766], [-0.174, -6.922, 13.648], [-3.257, -6.886, 13.828], [-5.647, -3.34, 13.85], [-2.486, -3.44, 13.787], [-0.608, -10.355, 14.092], [-2.964, -10.364, 13.813], [2.075, -10.343, 13.992], [-1.544, -5.402, 15.169], [-1.696, -8.391, 15.257], [-4.175, -4.932, 15.253], [-3.945, -1.916, 15.268], [1.163, -5.307, 15.23], [-4.379, -8.765, 15.266], [1.013, -8.386, 15.278], [-1.24, -1.686, 15.32], [-6.577, -1.481, 15.324], [-2.893, -10.355, 16.662], [-3.134, -6.883, 16.711], [-2.467, -3.476, 16.581], [-0.478, -10.298, 16.709], [-0.278, -6.869, 16.657], [-0.001, -3.478, 16.619], [1.993, -10.277, 16.753], [-5.398, -6.827, 16.59], [-5.648, -3.421, 16.698], [-6.58, -1.486, 18.086], [-4.367, -8.765, 18.073], [-4.141, -4.947, 18.07], [-3.942, -1.934, 18.028], [-1.678, -8.45, 18.1], [-1.502, -5.309, 18.061], [-1.235, -1.695, 18.059], [1.024, -8.327, 18.137], [1.19, -5.341, 18.089], [-2.885, -10.401, 19.372], [-2.991, -6.823, 19.632], [-2.502, -3.433, 19.371], [-0.443, -10.351, 19.45], [-0.38, -6.8, 19.661], [0.137, -3.427, 19.358], [1.981, -10.316, 19.506], [-5.308, -6.839, 19.457], [-5.571, -3.434, 19.566]]}}], "notes_on_the_results": {"notes": ["at this strain the contact's ideal crystal is unstable, and distorts in the cell as it does in the bulk; the interface energy is rough, since a thin film needn't distort just as that bulk does, and each 0.03 eV an atom between them is worth about 0.2 J/m², or 24% of a typical 1 J/m²", "at hole barriers under 0.02 eV the Fermi level is inside r²SCAN's own valence band, whose holes may hold the barrier up", "in 1 of its 4 cells the two crystals have mixed, so the interface isn't abrupt: the barrier there is that of the mixed layer found, and not of the contact's own crystal and face, and the interface energy includes the heat of that reaction, as far as this thin cell and short search let it go", "the search could add or remove atoms at the chemical potentials given, as if from a reservoir, and the interface energy includes what that gained; had the two crystals been their only source, with pure elements left over, the same cells would give 0.49 J/m², or less if those elements reacted in turn"]}, "run_times": ["structure search with the learned potential PET-MAD, 8 runs (109 to 212 atoms): 628 to 1,384 s each on 16 vCPUs (AMD EPYC).", "r²SCAN relaxation in our DFT code, 4 runs (109 to 167 atoms): 189 to 898 s each on 16 vCPUs (AMD EPYC, Intel Xeon).", "r²SCAN single point in our DFT code (109 atoms): 476 s on 16 vCPUs (AMD EPYC).", "r²SCAN single point in our DFT code (114 atoms): 199 s on 16 vCPUs (AMD EPYC).", "r²SCAN single point in our DFT code, 2 runs (151 to 167 atoms): 158 to 236 s each on 60 vCPUs (AMD EPYC).", "r²SCAN single points of the bulk references in our DFT code (2 atoms): 5 s on 16 vCPUs (Intel Xeon).", "relaxation of the strained bulk contact with the learned potential PET-MAD, 4 runs (2 atoms): 12 s each on 4 vCPUs (AMD EPYC).", "relaxations of a shaken bulk supercell with the learned potential PET-MAD, 4 runs (48 to 72 atoms): 34 to 75 s each on 16 vCPUs (AMD EPYC).", "r²SCAN relaxation of a bulk supercell of the contact in our DFT code, 4 runs (48 to 72 atoms): 62 to 168 s each on 16 vCPUs (AMD EPYC, Intel Xeon).", "r²SCAN single point of a bulk supercell of the contact in our DFT code, 8 runs (48 to 72 atoms): 18 to 119 s each on 16 vCPUs (AMD EPYC, Intel Xeon)."]}